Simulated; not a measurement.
{"formula": "SrCrO3", "space_group": "Pm-3m", "property": "phonon-limited electrical resistivity", "method": {"name": "Harmonic phonons and their coupling to each spin's electrons by linear response in PBEsol, without spin–orbit coupling, and then the Boltzmann equation with the spins held in the ground state's order, whose result our own script scales to the converged plasma energies", "program": "dft", "known_error": "It leaves out magnons and disorder of the spins, and in our tests it gave 0.24 to 0.79 times the measured resistivities of seven magnets that are ordered at 300 K, and Fe's current a polarisation of 21%, against 77% measured in a film (arXiv:2412.20531)."}, "notes": ["The mesh of phonons stands for a supercell 11 Å wide.", "The resistivity that is given without an axis is the inverse of the conductivity's mean over directions, any mean free path is a mean too, and each plasma energy a root mean square.", "Magnons and disorder of the spins are left out. They add to the resistivity and mix the two spins' currents, the more so the nearer the ordering temperature is, which isn't calculated here.", "A magnet's phonons are interpolated plainly, with no correction from the mesh for the Fermi surface, which can put λ a fifth or more off.", "These numbers are for spins that are held in order, which can itself make directions differ. If the real crystal orders only below 300 K, or not at all, then at 300 K its current isn't polarised, and any disordered moments may scatter more than the phonons do.", "It's in PBEsol since we don't run r²SCAN's linear response on magnets.", "The remaining notes are on the crystal's structure and ground state.", "Without a U, r²SCAN can turn an insulating oxide or halide with moments into a metal.", "r²SCAN can give a metal moments that are too large, or that the real one lacks, and can choose the wrong order."], "caution": "Some of these results are doubtful; see the notes after them.", "values": {"resistivity_300K_microohm_cm": 32, "resistivity_by_axis_300K_microohm_cm": {"a": 15, "b": 78, "c": 78}, "current_weighted_mean_free_path_300K_nm": 5.0, "size_of_the_currents_spin_polarisation_percent": 0, "carriers_by_spin": {"each": {"plasma_energy_eV": 2.0, "states_at_fermi_level_per_eV_per_atom": 0.22, "electron_phonon_coupling_lambda": 0.23, "transport_electron_phonon_coupling": 0.28}}}, "measured": ["Measured: resistivity 400 μΩ cm (perovskite, 300 K).", "Measured: resistivity 400 μΩ cm (cubic perovskite, 298 K, printed as conductivity)."], "structure": {"cell": {"a": 3.811}, "sites": [["Sr", "1a", 0, 0, 0], ["Cr", "1b", 0.5, 0.5, 0.5], ["O", "3c", 0, 0.5, 0.5]], "relaxed_in": "r²SCAN", "starting_structure": "a calculated one from the Materials Project"}, "ground_state": {"method": "r²SCAN", "program": "dft", "energy_above_hull_meV_per_atom": 23, "magnetic_order": "antiferromagnetic"}, "notes_on_the_results": {"notes": ["The values aren't for the structure given, but for the one to which it relaxes again in PBEsol, where its volume is 2.4% smaller. The moments within its atoms' spheres are 19% below the ground state's.", "The two spins conduct alike along every direction, so the current isn't polarised.", "Any mean free path isn't scaled to the converged plasma energies, and its convergence wasn't checked. With an eighth of the points on the mesh for the Fermi surface, the resistivity differs by up to 5%. For any spin that carries much of the current, the full mesh's density of states is within 3% of the converged one. The phonons' own mesh wasn't refined. The phonons were calculated directly at none of the wavevectors that would double the magnetic cell, so an instability there could be missed.", "The remaining notes are on the crystal's structure and ground state.", "In its magnetic order, a distortion strains the crystal by up to 2.2%, which is averaged out in the structure that is given."]}, "run_times": {"this_property": ["PBEsol single point, 2 runs (10 atoms, spin-polarised): 5 s (72 k-points) and 19 s (784 k-points) on 4 vCPUs (AMD EPYC).", "PBEsol relaxation (10 atoms, 320 k-points, spin-polarised, 5 steps): 7 s on 16 vCPUs (AMD EPYC).", "PBEsol DFPT electron–phonon coupling with its ground state and Boltzmann resistivity (10 atoms, 9×9×9 k-mesh, 3×3×3 q-mesh, 22×22×22 fine k- and q-mesh, spin-polarised): 34 min on 60 vCPUs (Intel Xeon).", "Together these used 34 vCPU-hours."]}}